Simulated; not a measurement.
{"material": "amorphous SiO₂/largely crystalline HfO₂ with an oxide layer of 50% Ac and 50% Sn", "family": "dipole layers between amorphous silica and largely crystalline hafnia", "design": {"dopant": "Ac", "codopant": "Sn", "share": 50}, "added_cations_1e14_per_cm2": {"Ac": 3.63, "Sn": 3.63}, "method": "Learned potentials made this structure. NEP89 quenched the two films, and PET-MAD relaxed them, and then, with every mass set to 25 u, melted the middle of the stack at 5000 K, held it at 3200 K for 4.5 ps, cooled it to 1400 K in 9 ps and then to 100 K, and relaxed it. r²SCAN at 500 eV (PAW, Γ point, dipole correction) then relaxed it for up to 12 steps, towards 0.12 eV/Å. Atoms tagged 0 stayed where the potentials put them, and those tagged 2 moved as one body. The undoped stacks' and crystalline oxides' values were calculated beforehand in the DFT code, with the same PAW files. A threshold shift is the vacuum step of a blank, which is the same stack with a layer of HfO₂, less this stack's.", "check_against_measurements": "This method missed its check: for six elements, differences between mean shifts were 0.32 V off, where 0.25 was allowed and predicting no change gives 0.44. That supports a large change's direction, and not its size. The other quantities are unchecked. No measured shift was compared for Ac. No measured shift was compared for Sn.", "limits": "There is no silicon channel, gate metal or fixed charge, and the layer was put at the interface by hand. The potentials have no explicit long-range electrostatics. PET-MAD's energies favour large dipoles more than r²SCAN's do, so it probably exaggerates differences between layers. The slab's free faces can set its gap. The melt's height is fixed by an assumed volume for each oxide, which the added thickness mostly repeats.", "note": "This is one small glass. Its step scatters from glass to glass by 0.6 to 1.2 V, depending on the layer, so only the mean of many is a prediction. A state's shares are as the DFT code divides it among the atoms, and another division would give other shares.", "zero_of_the_shifts": "The blank only adds HfO₂ to HfO₂, which should shift nothing, yet its vacuum step lies 0.26 ± 0.05 V from that of the stack with no layer, for an unknown cause. So the zero of these shifts is unsure by about that much, and those from the blank were mostly more negative than the measured ones.", "threshold_shift_of_all_cells_V": {"mean": -0.503, "standard_error": 0.077, "cells": 111, "mean_from_the_stack_with_no_layer": -0.244}, "r2SCAN": {"vacuum_step_hafnia_less_silica_eV": -0.64, "slab_gap_eV": 3.299, "highest_filled_state_shares": {"O": 0.96, "Si": 0.0, "Hf": 0.04, "Ac": 0.0, "Sn": 0.0}, "lowest_empty_state_shares": {"O": 0.59, "Si": 0.02, "Hf": 0.07, "Ac": 0.02, "Sn": 0.3}, "threshold_shift_V": -0.711, "largest_force_left_eV_per_angstrom": 0.123, "dopants": {"Ac": {"effective_coordination_number": 5.49, "oxygen_bond_angstrom": 2.548, "share_of_its_oxygens_on_Si": 0.67, "share_of_its_oxygens_on_Hf": 0.54}, "Sn": {"effective_coordination_number": 5.3, "oxygen_bond_angstrom": 2.062, "share_of_its_oxygens_on_Si": 0.45, "share_of_its_oxygens_on_Hf": 0.5}}, "Si_O_Si_bridges": 38, "oxygens_on_one_Si": 20, "O_O_bonds": 0}, "structure_from_the_learned_potentials": {"cell_angstrom": [10.5, 10.5, 29.0], "elements": "O O O O Si O O Si O Si O Si O O O O O Si Si O O Si Si Si O Si O O O Si O O O Si Si O O O Si O Si O O Si O Si O O Si O O O O O Si O O O O O O Si O Si Si O O O Si O O Si O O Hf O O O O O Hf O Hf Hf O O O Hf Hf O Hf Hf O O Hf Hf O O O O O O O O O Hf O O Hf Hf O O O O O O O Hf O O O Hf Hf Hf O Hf Hf O O O Hf O O O Hf O O O Hf O Hf O Hf O Ac O Ac Sn O Sn Ac O Ac O O O O O O O O O Sn Sn O O", "tags": "1110101011001110101010100111111101010000011100000000000110011100111100011122121222121121222221111111221212212122121121211121112222122112211121221111111111111111111111", "positions_angstrom": [[2.356, 6.709, 9.562], [7.48, 7.933, 9.853], [9.725, 1.841, 12.066], [5.884, 2.443, 5.548], [8.879, 0.836, 13.049], [0.564, 1.267, 5.463], [5.71, 6.786, 15.305], [8.22, 1.629, 8.348], [9.058, 6.058, 9.229], [3.61, 5.86, 10.225], [4.979, 0.571, 7.313], [3.121, 4.092, 7.731], [3.47, 0.368, 12.013], [3.881, 4.979, 15.88], [2.696, 0.465, 14.882], [8.508, 2.124, 5.308], [5.784, 8.773, 11.686], [9.2, 8.319, 5.925], [2.733, 7.955, 8.506], [8.0, 7.351, 5.319], [5.497, 0.845, 9.951], [5.835, 0.018, 8.566], [7.256, 6.942, 14.889], [1.862, 1.843, 8.825], [3.276, 1.653, 5.679], [5.904, 8.081, 10.211], [8.489, 2.14, 9.863], [3.587, 4.621, 9.224], [0.041, 6.714, 11.345], [1.743, 0.595, 16.159], [10.156, 4.1, 10.659], [0.59, 1.762, 9.81], [7.012, 6.582, 7.596], [9.483, 5.644, 10.752], [3.934, 6.487, 6.218], [2.806, 9.069, 9.656], [9.583, 1.3, 7.545], [5.411, 6.386, 5.523], [4.66, 1.943, 6.498], [0.157, 7.94, 5.276], [6.974, 6.236, 5.995], [7.852, 10.313, 12.298], [3.125, 1.852, 9.802], [9.922, 2.516, 10.593], [1.915, 0.639, 7.734], [9.534, 1.0, 5.941], [1.792, 3.168, 7.863], [2.84, 7.321, 5.358], [8.152, 7.243, 8.556], [7.395, 0.229, 8.16], [2.162, 9.77, 5.472], [4.149, 7.168, 7.659], [7.429, 4.682, 5.676], [3.195, 5.057, 6.443], [1.643, 8.293, 5.856], [2.466, 6.837, 14.117], [5.033, 6.7, 10.247], [9.048, 9.944, 5.674], [7.467, 2.858, 7.59], [8.156, 5.417, 11.636], [3.197, 5.723, 11.79], [4.207, 1.296, 10.849], [4.41, 3.12, 7.587], [1.981, 0.748, 6.088], [1.023, 6.661, 14.97], [9.858, 10.496, 13.988], [5.459, 9.014, 8.954], [7.953, 1.958, 13.859], [7.337, 3.072, 5.982], [9.196, 7.953, 7.528], [1.437, 8.235, 7.452], [6.685, 9.335, 12.933], [7.576, 5.906, 19.78], [0.534, 8.606, 20.066], [2.39, 0.493, 23.296], [0.638, 6.892, 23.72], [6.333, 5.777, 17.587], [2.393, 9.74, 21.712], [4.166, 0.603, 19.639], [5.891, 9.747, 21.708], [9.389, 0.494, 23.294], [5.89, 7.22, 21.909], [9.354, 10.036, 19.601], [5.89, 0.497, 23.293], [9.398, 6.19, 18.049], [8.023, 10.481, 16.035], [5.89, 1.97, 21.903], [7.644, 2.086, 18.265], [7.641, 8.334, 22.192], [7.641, 4.452, 23.665], [5.89, 5.746, 23.297], [0.642, 3.079, 22.194], [4.141, 4.451, 23.669], [0.574, 3.383, 20.059], [7.672, 7.344, 18.226], [9.524, 9.251, 15.608], [5.066, 2.297, 14.978], [2.34, 8.466, 18.223], [2.596, 0.721, 17.611], [4.221, 3.357, 20.092], [0.64, 4.449, 23.666], [9.391, 7.215, 21.9], [9.409, 8.758, 17.967], [7.643, 6.894, 23.719], [7.708, 8.584, 19.986], [7.641, 3.084, 22.192], [2.39, 7.212, 21.906], [9.532, 3.511, 17.952], [4.139, 8.332, 22.196], [9.388, 4.812, 19.54], [7.641, 9.702, 23.667], [0.639, 9.699, 23.663], [7.601, 3.372, 19.838], [2.39, 1.962, 21.905], [7.472, 0.591, 19.685], [4.176, 8.654, 20.132], [4.138, 6.892, 23.724], [5.834, 4.799, 19.476], [9.391, 1.966, 21.905], [7.675, 5.318, 14.797], [8.158, 7.613, 16.076], [2.489, 4.633, 19.676], [4.14, 3.083, 22.194], [5.843, 4.564, 15.875], [4.035, 5.807, 19.179], [2.492, 9.84, 19.613], [2.39, 5.743, 23.298], [5.89, 4.498, 21.71], [4.14, 1.642, 23.72], [4.142, 9.701, 23.669], [0.63, 2.133, 18.409], [7.639, 1.644, 23.718], [9.388, 9.743, 21.709], [9.368, 1.052, 18.189], [5.844, 9.812, 19.536], [9.391, 4.492, 21.708], [0.64, 1.641, 23.724], [0.884, 5.866, 19.509], [0.549, 7.471, 18.304], [7.377, 2.869, 16.286], [9.39, 5.745, 23.292], [5.849, 0.958, 17.592], [0.641, 8.329, 22.191], [2.392, 4.491, 21.713], [4.049, 7.216, 17.064], [0.805, 1.951, 16.279], [9.64, 3.559, 15.391], [6.548, 1.065, 15.436], [5.823, 10.267, 13.971], [3.691, 1.637, 13.611], [6.824, 3.729, 12.299], [2.5, 3.22, 13.634], [1.785, 8.055, 11.766], [5.299, 4.664, 13.72], [0.054, 7.845, 14.47], [5.488, 3.52, 17.871], [0.775, 9.824, 16.365], [2.437, 3.255, 18.204], [7.4, 8.047, 13.668], [1.373, 6.777, 16.559], [5.985, 8.53, 18.003], [0.797, 0.589, 19.685], [4.142, 2.068, 18.283], [3.331, 4.997, 13.83], [4.794, 2.439, 11.881], [0.551, 5.173, 14.625]]}, "structure_after_r2SCAN": {"cell_angstrom": [10.5, 10.5, 29.0], "elements": "O O O O Si O O Si O Si O Si O O O O O Si Si O O Si Si Si O Si O O O Si O O O Si Si O O O Si O Si O O Si O Si O O Si O O O O O Si O O O O O O Si O Si Si O O O Si O O Si O O Hf O O O O O Hf O Hf Hf O O O Hf Hf O Hf Hf O O Hf Hf O O O O O O O O O Hf O O Hf Hf O O O O O O O Hf O O O Hf Hf Hf O Hf Hf O O O Hf O O O Hf O O O Hf O Hf O Hf O Ac O Ac Sn O Sn Ac O Ac O O O O O O O O O Sn Sn O O", "tags": "1110101011001110101010100111111101010000011100000000000110011100111100011122121222121121222221111111221212212122121121211121112222122112211121221111111111111111111111", "positions_angstrom": [[2.358, 6.842, 9.54], [7.468, 7.925, 9.856], [9.732, 2.204, 11.988], [5.884, 2.443, 5.548], [8.679, 1.127, 12.672], [0.564, 1.267, 5.463], [5.667, 7.126, 14.686], [8.22, 1.629, 8.348], [8.966, 6.022, 9.276], [3.544, 5.942, 10.187], [4.979, 0.571, 7.313], [3.121, 4.092, 7.731], [3.322, 0.354, 11.846], [3.86, 5.322, 15.58], [2.408, 0.526, 14.433], [8.508, 2.124, 5.308], [5.662, 8.894, 11.497], [9.2, 8.319, 5.925], [2.778, 8.018, 8.457], [8.0, 7.351, 5.319], [5.491, 0.809, 9.93], [5.835, 0.018, 8.566], [7.239, 7.306, 14.453], [1.862, 1.843, 8.825], [3.276, 1.653, 5.679], [5.871, 8.094, 10.107], [8.546, 2.271, 9.798], [3.571, 4.687, 9.196], [0.14, 6.827, 11.2], [1.535, 0.924, 15.718], [10.49, 4.196, 10.312], [0.608, 1.691, 9.821], [7.012, 6.582, 7.596], [9.705, 5.635, 10.703], [3.934, 6.487, 6.218], [2.971, 9.196, 9.505], [9.583, 1.3, 7.545], [5.411, 6.386, 5.523], [4.66, 1.943, 6.498], [0.157, 7.94, 5.276], [6.974, 6.236, 5.995], [7.723, 10.6, 11.823], [3.173, 1.914, 9.717], [10.013, 2.678, 10.467], [1.915, 0.639, 7.734], [9.534, 1.0, 5.941], [1.792, 3.168, 7.863], [2.84, 7.321, 5.358], [8.152, 7.243, 8.556], [7.395, 0.229, 8.16], [2.162, 9.77, 5.472], [4.149, 7.168, 7.659], [7.429, 4.682, 5.676], [3.195, 5.057, 6.443], [1.643, 8.293, 5.856], [2.6, 7.308, 13.862], [5.068, 6.662, 10.203], [9.048, 9.944, 5.674], [7.467, 2.858, 7.59], [8.632, 5.083, 11.805], [3.172, 5.769, 11.719], [4.168, 1.24, 10.772], [4.41, 3.12, 7.587], [1.981, 0.748, 6.088], [1.144, 7.037, 14.64], [9.659, 10.735, 13.555], [5.518, 8.975, 8.8], [7.65, 2.23, 13.345], [7.337, 3.072, 5.982], [9.196, 7.953, 7.528], [1.437, 8.235, 7.452], [6.644, 9.611, 12.595], [7.506, 6.456, 19.299], [0.495, 9.199, 19.529], [2.345, 1.098, 22.741], [0.592, 7.496, 23.165], [6.265, 6.302, 17.097], [2.348, 10.344, 21.156], [4.087, 1.212, 19.062], [5.846, 10.352, 21.153], [9.344, 1.099, 22.739], [5.845, 7.825, 21.354], [9.302, 10.606, 19.057], [5.845, 1.102, 22.737], [9.352, 6.752, 17.583], [7.943, 10.865, 15.595], [5.845, 2.575, 21.347], [7.605, 2.642, 17.773], [7.596, 8.938, 21.637], [7.596, 5.056, 23.11], [5.845, 6.351, 22.742], [0.597, 3.684, 21.639], [4.096, 5.055, 23.113], [0.526, 3.943, 19.479], [7.598, 7.875, 17.796], [9.372, 9.579, 15.196], [4.672, 2.309, 14.967], [2.318, 8.994, 17.716], [2.481, 1.184, 17.072], [4.157, 3.935, 19.543], [0.595, 5.054, 23.11], [9.346, 7.82, 21.344], [9.288, 9.25, 17.497], [7.598, 7.498, 23.164], [7.629, 9.175, 19.48], [7.596, 3.688, 21.636], [2.345, 7.817, 21.351], [9.441, 4.038, 17.368], [4.094, 8.936, 21.641], [9.348, 5.344, 18.982], [7.596, 10.306, 23.112], [0.594, 10.304, 23.107], [7.583, 3.943, 19.328], [2.345, 2.567, 21.349], [7.46, 1.181, 19.207], [4.143, 9.273, 19.584], [4.093, 7.497, 23.169], [5.762, 5.346, 18.968], [9.346, 2.57, 21.349], [7.708, 5.728, 14.436], [8.028, 8.032, 15.668], [2.446, 5.161, 19.099], [4.095, 3.688, 21.638], [5.877, 4.994, 15.468], [3.982, 6.349, 18.63], [2.443, 10.419, 19.053], [2.345, 6.348, 22.742], [5.845, 5.103, 21.155], [4.095, 2.247, 23.165], [4.097, 10.306, 23.114], [0.533, 2.685, 17.823], [7.594, 2.249, 23.162], [9.343, 10.348, 21.154], [9.299, 1.573, 17.635], [5.799, 10.417, 18.972], [9.346, 5.097, 21.153], [0.595, 2.245, 23.168], [0.848, 6.423, 19.025], [0.515, 8.021, 17.835], [7.291, 3.272, 15.703], [9.345, 6.35, 22.736], [5.857, 1.403, 17.189], [0.596, 8.934, 21.636], [2.348, 5.096, 21.158], [4.04, 7.762, 16.496], [0.663, 2.318, 15.695], [9.552, 3.949, 14.527], [6.454, 1.439, 15.034], [5.788, 10.482, 13.666], [3.531, 1.772, 13.401], [6.496, 4.126, 11.677], [2.405, 3.366, 13.3], [1.76, 8.432, 11.698], [5.204, 4.694, 13.473], [0.057, 8.106, 14.125], [5.545, 3.962, 17.405], [0.572, 10.18, 16.037], [2.396, 3.739, 17.623], [7.533, 8.387, 13.24], [1.412, 7.123, 16.224], [5.94, 9.076, 17.48], [0.728, 1.174, 19.128], [4.086, 2.57, 17.604], [3.137, 5.17, 13.69], [4.773, 2.36, 11.81], [0.955, 5.467, 14.224]]}, "run_times": ["melt and quench of 2 cells with the learned potential PET-MAD, 64 runs (166 atoms): 2,729 to 7,114 s each on 4 vCPUs (AMD EPYC, Intel Xeon).", "r²SCAN relaxation, 127 runs (166 atoms): 375 to 3,554 s each on 16 vCPUs (AMD EPYC, Intel Xeon).", "HSE06 single point, 3 runs (166 atoms): 745 to 1,917 s each on 16 vCPUs (AMD EPYC, Intel Xeon)."]}